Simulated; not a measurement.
{"material": "amorphous Be₀.₈In₀.₂O₁.₁ on GaN", "family": "amorphous insulators on GaN and silicon carbide", "design": {"channel": "GaN", "host": "Be", "guest": "In", "share": 0.2, "nitrogen": 0}, "what": "one periodic stack of amorphous Be₀.₈In₀.₂O₁.₁ and GaN(0001), with two interfaces", "formula": "Be56Ga120In14H18N120O86", "method": "Quenched from the melt with the learned potential PET-MAD, and partly relaxed in r²SCAN with the channel's inner planes held. The barriers use this stack's line-up, HSE06 edges for the channel, and dielectric-dependent PBE0 edges for the vibrating glass. The channel is two mirrored halves, whose backs are capped with hydrogen and face each other across a gap.", "check_against_measurements": {"summary": "Barriers for holes were compared with 18 photoemission values from three groups, mostly of simple oxides on GaN. A change of insulator within one group's values was 0.63 eV off, against 1.03 eV for predicting no change, but among the metal oxides alone it was hardly better than predicting no change. Barriers for electrons failed the same check (1.6 eV off, no better than no change), and oxynitrides, the interface's own dipole and the other properties are unchecked.", "properties": {"barrier for holes": {"bar": "missed, with an error in a change of 0.63 eV, where 0.5 was allowed and predicting no change gives 1.03", "least_change_taken_as_resolved": "0.65 eV"}}, "failed": {"barrier for electrons": "an error in a change of 1.63 eV, against a bar of 0.50 and 1.60 for predicting no change"}}, "known_limit": "Against 12 measured cases on GaN and SiC, ten of this method's conduction edges were within about 0.8 eV, as often high as low. MgO's was about 3 eV too low, and that of an oxide of Al and Ti 1.5 eV too high. So a change in the barrier for electrons between insulators was no better than predicting none.", "caveats": ["By our own rule, a cell is partly crystallised if its cations' strongest Bragg peak is over half a perfect crystal's. Glassy ones have 0.15 to 0.4 of it, and some lie between.", "The hybrid's gaps of these glasses can miss those of real films by about 2 eV either way. Silica's is 9.9 eV against a measured 8.9 (Afanas'ev and Stesmans, 2000), and MgO's barriers on GaN are 2.3 eV for holes and 0.1 for electrons, against a measured 1.2 and 2.8 (Supardan and colleagues, 2019)."], "quench_ps": 13.8, "partly_crystallised": false, "strongest_bragg_peak_of_the_cations": 0.132, "barriers_ev": {"electrons": 0.624, "holes": 1.704}, "r2scan_gap_at_one_k_point_ev": 2.365, "largest_force_left_ev_angstrom": 0.121, "structure_from_learned_potential": {"lattice_angstrom": [[9.567, 5.524, 0.0], [-9.567, 5.524, 0.0], [0.0, 0.0, 45.163]], "sites_fractional": [["Ga", 0.9977, 0.4908, 0.6227], ["Ga", 0.1718, 0.8336, 0.6214], ["Ga", 0.9861, 0.9883, 0.6231], ["Ga", 0.1636, 0.3227, 0.6215], ["Ga", 0.3264, 0.6521, 0.6204], ["Ga", 0.3303, 0.1682, 0.6229], ["Ga", 0.5104, 0.4943, 0.621], ["Ga", 0.6584, 0.8197, 0.6196], ["Ga", 0.4954, 0.9893, 0.6195], ["Ga", 0.6618, 0.3231, 0.6217], ["Ga", 0.8426, 0.6637, 0.6207], ["Ga", 0.8321, 0.1605, 0.6203], ["N", 0.1615, 0.6599, 0.6075], ["N", 0.3341, 0.003, 0.6075], ["N", 0.1578, 0.1541, 0.6083], ["N", 0.3363, 0.4871, 0.6074], ["N", 0.492, 0.8196, 0.606], ["N", 0.4991, 0.3258, 0.6066], ["N", 0.6734, 0.6604, 0.6061], ["N", 0.8239, 0.9913, 0.6066], ["N", 0.6649, 0.1588, 0.6073], ["N", 0.8314, 0.4897, 0.6081], ["N", 0.0039, 0.8337, 0.6073], ["N", 0.0001, 0.3273, 0.6068], ["Ga", 0.1656, 0.6657, 0.5641], ["Ga", 0.3331, 0.001, 0.5641], ["Ga", 0.1655, 0.1646, 0.5645], ["Ga", 0.334, 0.4979, 0.564], ["Ga", 0.499, 0.8313, 0.5633], ["Ga", 0.4997, 0.3323, 0.5637], ["Ga", 0.6676, 0.6656, 0.5634], ["Ga", 0.8325, 0.999, 0.5636], ["Ga", 0.6667, 0.166, 0.5638], ["Ga", 0.8332, 0.4984, 0.5643], ["Ga", 0.0007, 0.8341, 0.564], ["Ga", 0.0004, 0.333, 0.5638], ["N", 0.0, 0.5, 0.5496], ["N", 0.1667, 0.8333, 0.5496], ["N", 0.0, 0.0, 0.5496], ["N", 0.1667, 0.3333, 0.5496], ["N", 0.3333, 0.6667, 0.5496], ["N", 0.3333, 0.1667, 0.5496], ["N", 0.5, 0.5, 0.5496], ["N", 0.6667, 0.8333, 0.5496], ["N", 0.5, 0.0, 0.5496], ["N", 0.6667, 0.3333, 0.5496], ["N", 0.8333, 0.6667, 0.5496], ["N", 0.8333, 0.1667, 0.5496], ["Ga", 0.0, 0.5, 0.5062], ["Ga", 0.1667, 0.8333, 0.5062], ["Ga", 0.0, 0.0, 0.5062], ["Ga", 0.1667, 0.3333, 0.5062], ["Ga", 0.3333, 0.6667, 0.5062], ["Ga", 0.3333, 0.1667, 0.5062], ["Ga", 0.5, 0.5, 0.5062], ["Ga", 0.6667, 0.8333, 0.5062], ["Ga", 0.5, 0.0, 0.5062], ["Ga", 0.6667, 0.3333, 0.5062], ["Ga", 0.8333, 0.6667, 0.5062], ["Ga", 0.8333, 0.1667, 0.5062], ["N", 0.1667, 0.6667, 0.4921], ["N", 0.3333, 1.0, 0.4921], ["N", 0.1667, 0.1667, 0.4921], ["N", 0.3333, 0.5, 0.4921], ["N", 0.5, 0.8333, 0.4921], ["N", 0.5, 0.3333, 0.4921], ["N", 0.6667, 0.6667, 0.4921], ["N", 0.8333, 1.0, 0.4921], ["N", 0.6667, 0.1667, 0.4921], ["N", 0.8333, 0.5, 0.4921], ["N", 0.0, 0.8333, 0.4921], ["N", 1.0, 0.3333, 0.4921], ["Ga", 0.1667, 0.6667, 0.4487], ["Ga", 0.3333, 1.0, 0.4487], ["Ga", 0.1667, 0.1667, 0.4487], ["Ga", 0.3333, 0.5, 0.4487], ["Ga", 0.5, 0.8333, 0.4487], ["Ga", 0.5, 0.3333, 0.4487], ["Ga", 0.6667, 0.6667, 0.4487], ["Ga", 0.8333, 1.0, 0.4487], ["Ga", 0.6667, 0.1667, 0.4487], ["Ga", 0.8333, 0.5, 0.4487], ["Ga", 0.0, 0.8333, 0.4487], ["Ga", 1.0, 0.3333, 0.4487], ["N", 0.0, 0.5, 0.4346], ["N", 0.1667, 0.8333, 0.4346], ["N", 0.0, 0.0, 0.4346], ["N", 0.1667, 0.3333, 0.4346], ["N", 0.3333, 0.6667, 0.4346], ["N", 0.3333, 0.1667, 0.4346], ["N", 0.5, 0.5, 0.4346], ["N", 0.6667, 0.8333, 0.4346], ["N", 0.5, 0.0, 0.4346], ["N", 0.6667, 0.3333, 0.4346], ["N", 0.8333, 0.6667, 0.4346], ["N", 0.8333, 0.1667, 0.4346], ["Ga", 0.0, 0.5, 0.3912], ["Ga", 0.1667, 0.8333, 0.3912], ["Ga", 0.0, 0.0, 0.3912], ["Ga", 0.1667, 0.3333, 0.3912], ["Ga", 0.3333, 0.6667, 0.3912], ["Ga", 0.3333, 0.1667, 0.3912], ["Ga", 0.5, 0.5, 0.3912], ["Ga", 0.6667, 0.8333, 0.3912], ["Ga", 0.5, 0.0, 0.3912], ["Ga", 0.6667, 0.3333, 0.3912], ["Ga", 0.8333, 0.6667, 0.3912], ["Ga", 0.8333, 0.1667, 0.3912], ["N", 0.1667, 0.6667, 0.3771], ["N", 0.3333, 1.0, 0.3771], ["N", 0.1667, 0.1667, 0.3771], ["N", 0.3333, 0.5, 0.3771], ["N", 0.5, 0.8333, 0.3771], ["N", 0.5, 0.3333, 0.3771], ["N", 0.6667, 0.6667, 0.3771], ["N", 0.8333, 1.0, 0.3771], ["N", 0.6667, 0.1667, 0.3771], ["N", 0.8333, 0.5, 0.3771], ["N", 0.0, 0.8333, 0.3771], ["N", 1.0, 0.3333, 0.3771], ["H", 0.3333, 1.0, 0.3545], ["H", 0.1667, 0.1667, 0.3545], ["H", 0.3333, 0.5, 0.3545], ["H", 0.5, 0.8333, 0.3545], ["H", 0.6667, 0.6667, 0.3545], ["H", 0.6667, 0.1667, 0.3545], ["H", 0.8333, 0.5, 0.3545], ["H", 0.0, 0.8333, 0.3545], ["H", 1.0, 0.3333, 0.3545], ["Ga", 0.0075, 0.503, 0.0002], ["Ga", 0.168, 0.8341, 0.0006], ["Ga", 0.0034, 0.0053, 0.0017], ["Ga", 0.1803, 0.3343, 0.9994], ["Ga", 0.3322, 0.6637, 0.0033], ["Ga", 0.3397, 0.165, 0.0008], ["Ga", 0.5047, 0.5075, 0.0006], ["Ga", 0.6755, 0.8395, 0.9966], ["Ga", 0.5015, 0.9923, 0.9956], ["Ga", 0.6692, 0.3342, 0.0029], ["Ga", 0.8368, 0.6647, 0.0007], ["Ga", 0.8352, 0.1737, 0.9968], ["N", 0.1679, 0.6693, 0.0154], ["N", 0.3401, 0.9979, 0.0136], ["N", 0.1738, 0.1662, 0.015], ["N", 0.3373, 0.4995, 0.0158], ["N", 0.5058, 0.832, 0.0129], ["N", 0.5026, 0.3383, 0.0142], ["N", 0.6735, 0.6734, 0.0135], ["N", 0.8354, 0.0073, 0.0133], ["N", 0.6646, 0.1616, 0.0127], ["N", 0.8385, 0.4995, 0.0156], ["N", 0.0011, 0.835, 0.014], ["N", 0.0087, 0.3342, 0.0123], ["Ga", 0.1662, 0.6668, 0.0581], ["Ga", 0.3352, 0.9996, 0.0569], ["Ga", 0.1678, 0.1669, 0.0578], ["Ga", 0.3335, 0.4992, 0.0582], ["Ga", 0.5021, 0.8344, 0.0566], ["Ga", 0.5, 0.3343, 0.0576], ["Ga", 0.6677, 0.6685, 0.0569], ["Ga", 0.8328, 0.001, 0.0567], ["Ga", 0.6662, 0.1644, 0.0566], ["Ga", 0.8344, 0.5003, 0.0581], ["Ga", 0.0002, 0.8334, 0.0574], ["Ga", 0.001, 0.3329, 0.0564], ["N", 0.0, 0.5, 0.0717], ["N", 0.1667, 0.8333, 0.0717], ["N", 0.0, 0.0, 0.0717], ["N", 0.1667, 0.3333, 0.0717], ["N", 0.3333, 0.6667, 0.0717], ["N", 0.3333, 0.1667, 0.0717], ["N", 0.5, 0.5, 0.0717], ["N", 0.6667, 0.8333, 0.0717], ["N", 0.5, 0.0, 0.0717], ["N", 0.6667, 0.3333, 0.0717], ["N", 0.8333, 0.6667, 0.0717], ["N", 0.8333, 0.1667, 0.0717], ["Ga", 0.0, 0.5, 0.115], ["Ga", 0.1667, 0.8333, 0.115], ["Ga", 0.0, 0.0, 0.115], ["Ga", 0.1667, 0.3333, 0.115], ["Ga", 0.3333, 0.6667, 0.115], ["Ga", 0.3333, 0.1667, 0.115], ["Ga", 0.5, 0.5, 0.115], ["Ga", 0.6667, 0.8333, 0.115], ["Ga", 0.5, 0.0, 0.115], ["Ga", 0.6667, 0.3333, 0.115], ["Ga", 0.8333, 0.6667, 0.115], ["Ga", 0.8333, 0.1667, 0.115], ["N", 0.1667, 0.6667, 0.1292], ["N", 0.3333, 1.0, 0.1292], ["N", 0.1667, 0.1667, 0.1292], ["N", 0.3333, 0.5, 0.1292], ["N", 0.5, 0.8333, 0.1292], ["N", 0.5, 0.3333, 0.1292], ["N", 0.6667, 0.6667, 0.1292], ["N", 0.8333, 1.0, 0.1292], ["N", 0.6667, 0.1667, 0.1292], ["N", 0.8333, 0.5, 0.1292], ["N", 0.0, 0.8333, 0.1292], ["N", 1.0, 0.3333, 0.1292], ["Ga", 0.1667, 0.6667, 0.1725], ["Ga", 0.3333, 1.0, 0.1725], ["Ga", 0.1667, 0.1667, 0.1725], ["Ga", 0.3333, 0.5, 0.1725], ["Ga", 0.5, 0.8333, 0.1725], ["Ga", 0.5, 0.3333, 0.1725], ["Ga", 0.6667, 0.6667, 0.1725], ["Ga", 0.8333, 1.0, 0.1725], ["Ga", 0.6667, 0.1667, 0.1725], ["Ga", 0.8333, 0.5, 0.1725], ["Ga", 0.0, 0.8333, 0.1725], ["Ga", 1.0, 0.3333, 0.1725], ["N", 0.0, 0.5, 0.1867], ["N", 0.1667, 0.8333, 0.1867], ["N", 0.0, 0.0, 0.1867], ["N", 0.1667, 0.3333, 0.1867], ["N", 0.3333, 0.6667, 0.1867], ["N", 0.3333, 0.1667, 0.1867], ["N", 0.5, 0.5, 0.1867], ["N", 0.6667, 0.8333, 0.1867], ["N", 0.5, 0.0, 0.1867], ["N", 0.6667, 0.3333, 0.1867], ["N", 0.8333, 0.6667, 0.1867], ["N", 0.8333, 0.1667, 0.1867], ["Ga", 0.0, 0.5, 0.23], ["Ga", 0.1667, 0.8333, 0.23], ["Ga", 0.0, 0.0, 0.23], ["Ga", 0.1667, 0.3333, 0.23], ["Ga", 0.3333, 0.6667, 0.23], ["Ga", 0.3333, 0.1667, 0.23], ["Ga", 0.5, 0.5, 0.23], ["Ga", 0.6667, 0.8333, 0.23], ["Ga", 0.5, 0.0, 0.23], ["Ga", 0.6667, 0.3333, 0.23], ["Ga", 0.8333, 0.6667, 0.23], ["Ga", 0.8333, 0.1667, 0.23], ["N", 0.1667, 0.6667, 0.2442], ["N", 0.3333, 1.0, 0.2442], ["N", 0.1667, 0.1667, 0.2442], ["N", 0.3333, 0.5, 0.2442], ["N", 0.5, 0.8333, 0.2442], ["N", 0.5, 0.3333, 0.2442], ["N", 0.6667, 0.6667, 0.2442], ["N", 0.8333, 1.0, 0.2442], ["N", 0.6667, 0.1667, 0.2442], ["N", 0.8333, 0.5, 0.2442], ["N", 0.0, 0.8333, 0.2442], ["N", 1.0, 0.3333, 0.2442], ["H", 0.3333, 1.0, 0.2668], ["H", 0.1667, 0.1667, 0.2668], ["H", 0.3333, 0.5, 0.2668], ["H", 0.5, 0.8333, 0.2668], ["H", 0.6667, 0.6667, 0.2668], ["H", 0.6667, 0.1667, 0.2668], ["H", 0.8333, 0.5, 0.2668], ["H", 0.0, 0.8333, 0.2668], ["H", 1.0, 0.3333, 0.2668], ["O", 0.1324, 0.186, 0.8471], ["Be", 0.3409, 0.8875, 0.6807], ["O", 0.5559, 0.6025, 0.8376], ["In", 0.8687, 0.6667, 0.7356], ["Be", 0.66, 0.1363, 0.7801], ["Be", 0.1639, 0.9012, 0.7461], ["O", 0.7435, 0.4979, 0.704], ["O", 0.0119, 0.8432, 0.7593], ["O", 0.8425, 0.4264, 0.9186], ["Be", 0.5718, 0.4617, 0.776], ["O", 0.3277, 0.6688, 0.8101], ["Be", 0.4885, 0.6949, 0.8243], ["O", 0.1655, 0.1543, 0.7894], ["O", 0.8013, 0.5583, 0.8523], ["O", 0.7322, 0.801, 0.8784], ["Be", 0.4186, 0.6154, 0.9485], ["O", 0.0707, 0.2992, 0.7559], ["Be", 0.1179, 0.2321, 0.8134], ["Be", 0.6828, 0.3403, 0.6946], ["Be", 0.3665, 0.9947, 0.7718], ["O", 0.6297, 0.2311, 0.8066], ["Be", 0.8633, 0.9357, 0.9417], ["O", 0.5403, 0.364, 0.8583], ["O", 0.3575, 0.1627, 0.96], ["Be", 0.5501, 0.4932, 0.9342], ["O", 0.93, 0.1331, 0.8039], ["Be", 0.3477, 0.7687, 0.8378], ["O", 0.3715, 0.0137, 0.8063], ["O", 0.3393, 0.4587, 0.8859], ["O", 0.0557, 0.7505, 0.7107], ["Be", 0.5938, 0.8841, 0.9324], ["Be", 0.8721, 0.8925, 0.8958], ["In", 0.6937, 0.4186, 0.8896], ["O", 0.3412, 0.2352, 0.6626], ["O", 0.7138, 0.9368, 0.7037], ["O", 0.8864, 0.0329, 0.9122], ["Be", 0.2551, 0.9935, 0.8262], ["Be", 0.7742, 0.8625, 0.6792], ["O", 0.3399, 0.9564, 0.908], ["O", 0.0167, 0.5527, 0.8142], ["O", 0.9379, 0.5174, 0.7495], ["O", 0.4715, 0.7195, 0.9225], ["O", 0.2792, 0.582, 0.658], ["In", 0.1495, 0.9719, 0.933], ["Be", 0.4419, 0.1281, 0.7292], ["Be", 0.3465, 0.971, 0.8726], ["O", 0.4898, 0.795, 0.8513], ["O", 0.1784, 0.5355, 0.8579], ["O", 0.2858, 0.0657, 0.7494], ["Be", 0.0984, 0.2443, 0.7274], ["O", 0.5224, 0.1094, 0.7597], ["Be", 0.668, 0.6786, 0.8095], ["O", 0.6233, 0.2914, 0.662], ["O", 0.5206, 0.2844, 0.7108], ["O", 0.3152, 0.5349, 0.7576], ["O", 0.4927, 0.8166, 0.7522], ["O", 0.7664, 0.7375, 0.7009], ["O", 0.7805, 0.2819, 0.7069], ["Be", 0.822, 0.8412, 0.8511], ["Be", 0.1108, 0.0265, 0.8508], ["O", 0.4612, 0.3421, 0.9242], ["Be", 0.8037, 0.6836, 0.9319], ["O", 0.1254, 0.2898, 0.6637], ["Be", 0.5953, 0.9716, 0.8678], ["Be", 0.0428, 0.7557, 0.6771], ["O", 0.2011, 0.1614, 0.9139], ["Be", 0.7425, 0.2667, 0.9387], ["O", 0.7549, 0.0548, 0.8508], ["O", 0.9842, 0.5116, 0.9603], ["O", 0.5005, 0.5457, 0.9603], ["O", 0.9939, 0.4473, 0.6637], ["In", 0.8148, 0.432, 0.7985], ["In", 0.9665, 0.9603, 0.7881], ["O", 0.1897, 0.8409, 0.6622], ["Be", 0.6308, 0.8836, 0.7762], ["O", 0.2697, 0.0564, 0.8588], ["O", 0.784, 0.9208, 0.7566], ["Be", 0.2948, 0.1853, 0.7712], ["Be", 0.4048, 0.6761, 0.777], ["Be", 0.496, 0.3164, 0.6754], ["O", 0.4973, 0.0352, 0.8565], ["Be", 0.7761, 0.0608, 0.8175], ["O", 0.0042, 0.0242, 0.9611], ["In", 0.0015, 0.7089, 0.8366], ["O", 0.8394, 0.2099, 0.9557], ["O", 0.1675, 0.8327, 0.9597], ["Be", 0.8288, 0.4874, 0.9533], ["In", 0.634, 0.0623, 0.6892], ["O", 0.1577, 0.3914, 0.8075], ["O", 0.2509, 0.3129, 0.7146], ["O", 0.674, 0.578, 0.9136], ["O", 0.0946, 0.9153, 0.8218], ["In", 0.1369, 0.6319, 0.7312], ["In", 0.5249, 0.6594, 0.8822], ["Be", 0.8145, 0.3526, 0.7429], ["Be", 0.5126, 0.0982, 0.8254], ["O", 0.4984, 0.9518, 0.9543], ["O", 0.9149, 0.8307, 0.9228], ["O", 0.8922, 0.6745, 0.6605], ["In", 0.9448, 0.1419, 0.8712], ["Be", 0.9612, 0.1276, 0.6765], ["O", 0.8176, 0.2506, 0.7685], ["O", 0.6353, 0.7707, 0.6591], ["In", 0.0245, 0.2163, 0.9365], ["Be", 0.139, 0.4536, 0.6728], ["In", 0.61, 0.7332, 0.7313], ["Be", 0.879, 0.3137, 0.6786], ["O", 0.2143, 0.3195, 0.9591], ["Be", 0.9422, 0.2297, 0.7762], ["O", 0.926, 0.9809, 0.6625], ["Be", 0.8355, 0.0067, 0.7267], ["O", 0.6535, 0.0073, 0.7957], ["O", 0.9687, 0.1256, 0.712], ["O", 0.1304, 0.6295, 0.908], ["O", 0.8208, 0.6226, 0.9608], ["O", 0.8135, 0.8092, 0.8179], ["O", 0.7085, 0.8721, 0.9553], ["O", 0.5652, 0.5018, 0.6626], ["O", 0.968, 0.9406, 0.8665], ["O", 0.3256, 0.763, 0.7029], ["O", 0.439, 0.0059, 0.7101], ["O", 0.4758, 0.9502, 0.6589], ["Be", 0.176, 0.6506, 0.8756], ["Be", 0.5142, 0.2493, 0.9417], ["Be", 0.5443, 0.6236, 0.6745], ["Be", 0.3057, 0.2585, 0.9409], ["O", 0.1825, 0.4972, 0.7068], ["O", 0.5969, 0.9674, 0.9032], ["Be", 0.192, 0.4379, 0.8805], ["O", 0.4466, 0.3082, 0.7767], ["In", 0.2986, 0.7786, 0.9352], ["O", 0.6738, 0.5291, 0.8028], ["Be", 0.5145, 0.0339, 0.9179], ["Be", 0.5535, 0.2515, 0.7762], ["Be", 0.3267, 0.6344, 0.6903], ["Be", 0.2453, 0.2746, 0.6814], ["Be", 0.7571, 0.6095, 0.6811], ["O", 0.2663, 0.838, 0.7538], ["In", 0.337, 0.2703, 0.8768], ["Be", 0.6218, 0.426, 0.7296], ["O", 0.5954, 0.198, 0.9202], ["O", 0.6847, 0.3728, 0.7568], ["O", 0.6238, 0.5579, 0.7471], ["Be", 0.3958, 0.8627, 0.7313], ["O", 0.0551, 0.3241, 0.8962], ["O", 0.3018, 0.6284, 0.9637], ["O", 0.5685, 0.726, 0.7917], ["Be", 0.0066, 0.519, 0.9262], ["Be", 0.6276, 0.503, 0.8382], ["O", 0.6787, 0.3447, 0.962], ["Be", 0.1924, 0.4108, 0.7744], ["O", 0.2324, 0.7898, 0.8561], ["Be", 0.3052, 0.4748, 0.7231], ["Be", 0.1717, 0.5259, 0.8226], ["O", 0.8372, 0.1689, 0.663], ["O", 0.4462, 0.5991, 0.7019]]}, "structure_after_r2scan": {"lattice_angstrom": [[9.567, 5.524, 0.0], [-9.567, 5.524, 0.0], [0.0, 0.0, 45.163]], "sites_fractional": [["Ga", 0.9988, 0.4966, 0.6223], ["Ga", 0.1726, 0.8395, 0.6216], ["Ga", 0.9867, 0.9953, 0.6232], ["Ga", 0.1633, 0.3281, 0.6214], ["Ga", 0.3273, 0.6583, 0.6198], ["Ga", 0.3287, 0.1708, 0.6237], ["Ga", 0.5045, 0.4966, 0.6207], ["Ga", 0.6593, 0.8232, 0.6202], ["Ga", 0.4966, 0.9949, 0.6195], ["Ga", 0.6606, 0.3291, 0.6216], ["Ga", 0.8445, 0.6703, 0.6216], ["Ga", 0.8318, 0.1663, 0.6205], ["N", 0.1621, 0.666, 0.6074], ["N", 0.3348, 0.0072, 0.6074], ["N", 0.1581, 0.1594, 0.6084], ["N", 0.3335, 0.4921, 0.6068], ["N", 0.494, 0.825, 0.6062], ["N", 0.4964, 0.3286, 0.6066], ["N", 0.6728, 0.6628, 0.6067], ["N", 0.8233, 0.9958, 0.6068], ["N", 0.6652, 0.165, 0.6073], ["N", 0.832, 0.4963, 0.6085], ["N", 0.0043, 0.8395, 0.6075], ["N", 0.9997, 0.3318, 0.6067], ["Ga", 0.1656, 0.6667, 0.564], ["Ga", 0.3332, 0.0018, 0.5641], ["Ga", 0.1656, 0.1652, 0.5646], ["Ga", 0.3335, 0.4984, 0.5638], ["Ga", 0.4994, 0.8321, 0.5633], ["Ga", 0.4991, 0.3323, 0.5638], ["Ga", 0.6678, 0.6659, 0.5637], ["Ga", 0.8323, 0.9995, 0.5638], ["Ga", 0.6668, 0.1668, 0.5639], ["Ga", 0.8332, 0.4996, 0.5644], ["Ga", 0.0008, 0.8349, 0.5642], ["Ga", 0.0004, 0.3335, 0.5637], ["N", 0.0, 0.5, 0.5496], ["N", 0.1667, 0.8333, 0.5496], ["N", 0.0, 0.0, 0.5496], ["N", 0.1667, 0.3333, 0.5496], ["N", 0.3333, 0.6667, 0.5496], ["N", 0.3333, 0.1667, 0.5496], ["N", 0.5, 0.5, 0.5496], ["N", 0.6667, 0.8333, 0.5496], ["N", 0.5, 0.0, 0.5496], ["N", 0.6667, 0.3333, 0.5496], ["N", 0.8333, 0.6667, 0.5496], ["N", 0.8333, 0.1667, 0.5496], ["Ga", 0.0, 0.5, 0.5062], ["Ga", 0.1667, 0.8333, 0.5062], ["Ga", 0.0, 0.0, 0.5062], ["Ga", 0.1667, 0.3333, 0.5062], ["Ga", 0.3333, 0.6667, 0.5062], ["Ga", 0.3333, 0.1667, 0.5062], ["Ga", 0.5, 0.5, 0.5062], ["Ga", 0.6667, 0.8333, 0.5062], ["Ga", 0.5, 0.0, 0.5062], ["Ga", 0.6667, 0.3333, 0.5062], ["Ga", 0.8333, 0.6667, 0.5062], ["Ga", 0.8333, 0.1667, 0.5062], ["N", 0.1667, 0.6667, 0.4921], ["N", 0.3333, 1.0, 0.4921], ["N", 0.1667, 0.1667, 0.4921], ["N", 0.3333, 0.5, 0.4921], ["N", 0.5, 0.8333, 0.4921], ["N", 0.5, 0.3333, 0.4921], ["N", 0.6667, 0.6667, 0.4921], ["N", 0.8333, 1.0, 0.4921], ["N", 0.6667, 0.1667, 0.4921], ["N", 0.8333, 0.5, 0.4921], ["N", 0.0, 0.8333, 0.4921], ["N", 1.0, 0.3333, 0.4921], ["Ga", 0.1667, 0.6667, 0.4487], ["Ga", 0.3333, 1.0, 0.4487], ["Ga", 0.1667, 0.1667, 0.4487], ["Ga", 0.3333, 0.5, 0.4487], ["Ga", 0.5, 0.8333, 0.4487], ["Ga", 0.5, 0.3333, 0.4487], ["Ga", 0.6667, 0.6667, 0.4487], ["Ga", 0.8333, 1.0, 0.4487], ["Ga", 0.6667, 0.1667, 0.4487], ["Ga", 0.8333, 0.5, 0.4487], ["Ga", 0.0, 0.8333, 0.4487], ["Ga", 1.0, 0.3333, 0.4487], ["N", 0.0, 0.5, 0.4346], ["N", 0.1667, 0.8333, 0.4346], ["N", 0.0, 0.0, 0.4346], ["N", 0.1667, 0.3333, 0.4346], ["N", 0.3333, 0.6667, 0.4346], ["N", 0.3333, 0.1667, 0.4346], ["N", 0.5, 0.5, 0.4346], ["N", 0.6667, 0.8333, 0.4346], ["N", 0.5, 0.0, 0.4346], ["N", 0.6667, 0.3333, 0.4346], ["N", 0.8333, 0.6667, 0.4346], ["N", 0.8333, 0.1667, 0.4346], ["Ga", 0.0, 0.5, 0.3912], ["Ga", 0.1667, 0.8333, 0.3912], ["Ga", 0.0, 0.0, 0.3912], ["Ga", 0.1667, 0.3333, 0.3912], ["Ga", 0.3333, 0.6667, 0.3912], ["Ga", 0.3333, 0.1667, 0.3912], ["Ga", 0.5, 0.5, 0.3912], ["Ga", 0.6667, 0.8333, 0.3912], ["Ga", 0.5, 0.0, 0.3912], ["Ga", 0.6667, 0.3333, 0.3912], ["Ga", 0.8333, 0.6667, 0.3912], ["Ga", 0.8333, 0.1667, 0.3912], ["N", 0.1667, 0.6667, 0.3771], ["N", 0.3333, 1.0, 0.3771], ["N", 0.1667, 0.1667, 0.3771], ["N", 0.3333, 0.5, 0.3771], ["N", 0.5, 0.8333, 0.3771], ["N", 0.5, 0.3333, 0.3771], ["N", 0.6667, 0.6667, 0.3771], ["N", 0.8333, 1.0, 0.3771], ["N", 0.6667, 0.1667, 0.3771], ["N", 0.8333, 0.5, 0.3771], ["N", 0.0, 0.8333, 0.3771], ["N", 1.0, 0.3333, 0.3771], ["H", 0.3333, 1.0, 0.3545], ["H", 0.1667, 0.1667, 0.3545], ["H", 0.3333, 0.5, 0.3545], ["H", 0.5, 0.8333, 0.3545], ["H", 0.6667, 0.6667, 0.3545], ["H", 0.6667, 0.1667, 0.3545], ["H", 0.8333, 0.5, 0.3545], ["H", 0.0, 0.8333, 0.3545], ["H", 1.0, 0.3333, 0.3545], ["Ga", 0.0045, 0.5047, 0.9987], ["Ga", 0.1656, 0.8361, 0.0005], ["Ga", 0.0011, 0.0069, 0.0015], ["Ga", 0.1777, 0.3357, 0.9997], ["Ga", 0.3295, 0.6644, 0.0032], ["Ga", 0.3381, 0.1672, 0.0007], ["Ga", 0.5025, 0.5092, 0.0005], ["Ga", 0.6734, 0.8409, 0.9966], ["Ga", 0.4989, 0.9926, 0.9962], ["Ga", 0.6689, 0.3375, 0.0027], ["Ga", 0.8342, 0.6661, 0.0005], ["Ga", 0.8328, 0.174, 0.9979], ["N", 0.1649, 0.6704, 0.015], ["N", 0.3383, 0.9997, 0.0135], ["N", 0.1721, 0.1677, 0.015], ["N", 0.3354, 0.5007, 0.0159], ["N", 0.5037, 0.8325, 0.0131], ["N", 0.5018, 0.3402, 0.014], ["N", 0.6712, 0.6746, 0.0135], ["N", 0.8333, 0.0078, 0.0136], ["N", 0.6623, 0.1636, 0.013], ["N", 0.838, 0.5021, 0.0154], ["N", 0.999, 0.8367, 0.0139], ["N", 0.0065, 0.3366, 0.0122], ["Ga", 0.1655, 0.6668, 0.0578], ["Ga", 0.3349, 0.9998, 0.0569], ["Ga", 0.1675, 0.1671, 0.0577], ["Ga", 0.3334, 0.4994, 0.0582], ["Ga", 0.5018, 0.8343, 0.0567], ["Ga", 0.4999, 0.3346, 0.0575], ["Ga", 0.6675, 0.6686, 0.0569], ["Ga", 0.8324, 0.0009, 0.0568], ["Ga", 0.6656, 0.1648, 0.0567], ["Ga", 0.8347, 0.5008, 0.0579], ["Ga", 0.9998, 0.8336, 0.0573], ["Ga", 0.0009, 0.3338, 0.0563], ["N", 0.0, 0.5, 0.0717], ["N", 0.1667, 0.8333, 0.0717], ["N", 0.0, 0.0, 0.0717], ["N", 0.1667, 0.3333, 0.0717], ["N", 0.3333, 0.6667, 0.0717], ["N", 0.3333, 0.1667, 0.0717], ["N", 0.5, 0.5, 0.0717], ["N", 0.6667, 0.8333, 0.0717], ["N", 0.5, 0.0, 0.0717], ["N", 0.6667, 0.3333, 0.0717], ["N", 0.8333, 0.6667, 0.0717], ["N", 0.8333, 0.1667, 0.0717], ["Ga", 0.0, 0.5, 0.115], ["Ga", 0.1667, 0.8333, 0.115], ["Ga", 0.0, 0.0, 0.115], ["Ga", 0.1667, 0.3333, 0.115], ["Ga", 0.3333, 0.6667, 0.115], ["Ga", 0.3333, 0.1667, 0.115], ["Ga", 0.5, 0.5, 0.115], ["Ga", 0.6667, 0.8333, 0.115], ["Ga", 0.5, 0.0, 0.115], ["Ga", 0.6667, 0.3333, 0.115], ["Ga", 0.8333, 0.6667, 0.115], ["Ga", 0.8333, 0.1667, 0.115], ["N", 0.1667, 0.6667, 0.1292], ["N", 0.3333, 1.0, 0.1292], ["N", 0.1667, 0.1667, 0.1292], ["N", 0.3333, 0.5, 0.1292], ["N", 0.5, 0.8333, 0.1292], ["N", 0.5, 0.3333, 0.1292], ["N", 0.6667, 0.6667, 0.1292], ["N", 0.8333, 1.0, 0.1292], ["N", 0.6667, 0.1667, 0.1292], ["N", 0.8333, 0.5, 0.1292], ["N", 0.0, 0.8333, 0.1292], ["N", 1.0, 0.3333, 0.1292], ["Ga", 0.1667, 0.6667, 0.1725], ["Ga", 0.3333, 1.0, 0.1725], ["Ga", 0.1667, 0.1667, 0.1725], ["Ga", 0.3333, 0.5, 0.1725], ["Ga", 0.5, 0.8333, 0.1725], ["Ga", 0.5, 0.3333, 0.1725], ["Ga", 0.6667, 0.6667, 0.1725], ["Ga", 0.8333, 1.0, 0.1725], ["Ga", 0.6667, 0.1667, 0.1725], ["Ga", 0.8333, 0.5, 0.1725], ["Ga", 0.0, 0.8333, 0.1725], ["Ga", 1.0, 0.3333, 0.1725], ["N", 0.0, 0.5, 0.1867], ["N", 0.1667, 0.8333, 0.1867], ["N", 0.0, 0.0, 0.1867], ["N", 0.1667, 0.3333, 0.1867], ["N", 0.3333, 0.6667, 0.1867], ["N", 0.3333, 0.1667, 0.1867], ["N", 0.5, 0.5, 0.1867], ["N", 0.6667, 0.8333, 0.1867], ["N", 0.5, 0.0, 0.1867], ["N", 0.6667, 0.3333, 0.1867], ["N", 0.8333, 0.6667, 0.1867], ["N", 0.8333, 0.1667, 0.1867], ["Ga", 0.0, 0.5, 0.23], ["Ga", 0.1667, 0.8333, 0.23], ["Ga", 0.0, 0.0, 0.23], ["Ga", 0.1667, 0.3333, 0.23], ["Ga", 0.3333, 0.6667, 0.23], ["Ga", 0.3333, 0.1667, 0.23], ["Ga", 0.5, 0.5, 0.23], ["Ga", 0.6667, 0.8333, 0.23], ["Ga", 0.5, 0.0, 0.23], ["Ga", 0.6667, 0.3333, 0.23], ["Ga", 0.8333, 0.6667, 0.23], ["Ga", 0.8333, 0.1667, 0.23], ["N", 0.1667, 0.6667, 0.2442], ["N", 0.3333, 1.0, 0.2442], ["N", 0.1667, 0.1667, 0.2442], ["N", 0.3333, 0.5, 0.2442], ["N", 0.5, 0.8333, 0.2442], ["N", 0.5, 0.3333, 0.2442], ["N", 0.6667, 0.6667, 0.2442], ["N", 0.8333, 1.0, 0.2442], ["N", 0.6667, 0.1667, 0.2442], ["N", 0.8333, 0.5, 0.2442], ["N", 0.0, 0.8333, 0.2442], ["N", 1.0, 0.3333, 0.2442], ["H", 0.3333, 1.0, 0.2668], ["H", 0.1667, 0.1667, 0.2668], ["H", 0.3333, 0.5, 0.2668], ["H", 0.5, 0.8333, 0.2668], ["H", 0.6667, 0.6667, 0.2668], ["H", 0.6667, 0.1667, 0.2668], ["H", 0.8333, 0.5, 0.2668], ["H", 0.0, 0.8333, 0.2668], ["H", 1.0, 0.3333, 0.2668], ["O", 0.134, 0.2052, 0.8472], ["Be", 0.3496, 0.9089, 0.6806], ["O", 0.5309, 0.6145, 0.836], ["In", 0.8773, 0.6889, 0.7383], ["Be", 0.6647, 0.1612, 0.7798], ["Be", 0.1637, 0.9161, 0.7437], ["O", 0.7481, 0.5242, 0.7035], ["O", 0.0189, 0.8612, 0.7623], ["O", 0.8458, 0.4735, 0.9154], ["Be", 0.5815, 0.4821, 0.7745], ["O", 0.3305, 0.6968, 0.8094], ["Be", 0.4827, 0.718, 0.8229], ["O", 0.1706, 0.1756, 0.7894], ["O", 0.8541, 0.5751, 0.8473], ["O", 0.7319, 0.8031, 0.8764], ["Be", 0.4116, 0.6165, 0.9483], ["O", 0.0727, 0.3213, 0.7558], ["Be", 0.1269, 0.2557, 0.8136], ["Be", 0.687, 0.3651, 0.694], ["Be", 0.3689, 0.0203, 0.7709], ["O", 0.6318, 0.2539, 0.8073], ["Be", 0.86, 0.9435, 0.9415], ["O", 0.5407, 0.3924, 0.8576], ["O", 0.3519, 0.1678, 0.9598], ["Be", 0.543, 0.4972, 0.9333], ["O", 0.9316, 0.1565, 0.8039], ["Be", 0.3531, 0.7953, 0.8375], ["O", 0.3747, 0.0408, 0.8057], ["O", 0.3338, 0.4732, 0.8859], ["O", 0.0732, 0.793, 0.713], ["Be", 0.5889, 0.8875, 0.9327], ["Be", 0.8683, 0.9018, 0.895], ["In", 0.7216, 0.4826, 0.8833], ["O", 0.334, 0.2312, 0.6639], ["O", 0.7177, 0.9584, 0.7031], ["O", 0.8804, 0.0403, 0.9121], ["Be", 0.2614, 0.0329, 0.8249], ["Be", 0.781, 0.8831, 0.6795], ["O", 0.3358, 0.9642, 0.9077], ["O", 0.0354, 0.5729, 0.8071], ["O", 0.9463, 0.5418, 0.7461], ["O", 0.4673, 0.7243, 0.9229], ["O", 0.2882, 0.5988, 0.658], ["In", 0.1439, 0.9777, 0.933], ["Be", 0.4462, 0.1529, 0.7286], ["Be", 0.3482, 0.9918, 0.8727], ["O", 0.492, 0.8164, 0.851], ["O", 0.1703, 0.5473, 0.8567], ["O", 0.2884, 0.0873, 0.7483], ["Be", 0.1017, 0.2669, 0.7273], ["O", 0.528, 0.1368, 0.7594], ["Be", 0.664, 0.6996, 0.8091], ["O", 0.6242, 0.3095, 0.662], ["O", 0.5264, 0.3101, 0.711], ["O", 0.3122, 0.5634, 0.7568], ["O", 0.4999, 0.8439, 0.7514], ["O", 0.789, 0.7723, 0.7031], ["O", 0.7835, 0.3054, 0.7064], ["Be", 0.8267, 0.8556, 0.8498], ["Be", 0.1116, 0.0464, 0.8512], ["O", 0.4539, 0.3458, 0.9233], ["Be", 0.7956, 0.693, 0.9325], ["O", 0.1296, 0.3043, 0.6637], ["Be", 0.5937, 0.9864, 0.8677], ["Be", 0.0595, 0.7894, 0.6788], ["O", 0.1939, 0.1686, 0.9143], ["Be", 0.7155, 0.2431, 0.9438], ["O", 0.7542, 0.0748, 0.8509], ["O", 0.9774, 0.5109, 0.9587], ["O", 0.4933, 0.546, 0.9602], ["O", 0.0003, 0.4636, 0.6633], ["In", 0.813, 0.4554, 0.8057], ["In", 0.9683, 0.9842, 0.7881], ["O", 0.2004, 0.8625, 0.6623], ["Be", 0.6346, 0.9089, 0.7758], ["O", 0.274, 0.08, 0.8589], ["O", 0.7895, 0.9479, 0.7565], ["Be", 0.2975, 0.2068, 0.7702], ["Be", 0.4083, 0.7042, 0.776], ["Be", 0.4918, 0.3322, 0.6749], ["O", 0.4963, 0.0517, 0.8563], ["Be", 0.7777, 0.0835, 0.8176], ["O", 0.9996, 0.0285, 0.961], ["In", 0.0424, 0.7388, 0.83], ["O", 0.8289, 0.2057, 0.9567], ["O", 0.1637, 0.8385, 0.9596], ["Be", 0.8231, 0.4932, 0.9509], ["In", 0.64, 0.0884, 0.6893], ["O", 0.1715, 0.4142, 0.8072], ["O", 0.2547, 0.3333, 0.7147], ["O", 0.6642, 0.5938, 0.9132], ["O", 0.1004, 0.9437, 0.8217], ["In", 0.1489, 0.655, 0.7322], ["In", 0.5203, 0.6761, 0.8817], ["Be", 0.8212, 0.3824, 0.7447], ["Be", 0.5146, 0.1176, 0.8254], ["O", 0.4932, 0.95, 0.9549], ["O", 0.9099, 0.8375, 0.922], ["O", 0.9098, 0.7027, 0.6615], ["In", 0.9435, 0.1553, 0.8712], ["Be", 0.9666, 0.1478, 0.6762], ["O", 0.82, 0.2747, 0.7687], ["O", 0.6433, 0.7764, 0.66], ["In", 0.0192, 0.2245, 0.9363], ["Be", 0.1455, 0.4715, 0.6725], ["In", 0.6169, 0.7586, 0.7306], ["Be", 0.8838, 0.3332, 0.6787], ["O", 0.2082, 0.3232, 0.9593], ["Be", 0.9435, 0.2525, 0.7762], ["O", 0.9298, 0.9993, 0.6625], ["Be", 0.8394, 0.0295, 0.7262], ["O", 0.655, 0.0313, 0.7957], ["O", 0.9734, 0.1478, 0.7116], ["O", 0.1344, 0.6426, 0.9074], ["O", 0.8134, 0.6276, 0.9606], ["O", 0.8112, 0.8278, 0.8168], ["O", 0.7055, 0.8752, 0.9553], ["O", 0.5289, 0.4949, 0.6621], ["O", 0.9677, 0.9596, 0.8662], ["O", 0.3316, 0.7843, 0.703], ["O", 0.4443, 0.0296, 0.7097], ["O", 0.4846, 0.967, 0.6592], ["Be", 0.1738, 0.6641, 0.8748], ["Be", 0.504, 0.2498, 0.9401], ["Be", 0.5343, 0.6281, 0.6739], ["Be", 0.2982, 0.2626, 0.9413], ["O", 0.1869, 0.5183, 0.7061], ["O", 0.5907, 0.9697, 0.903], ["Be", 0.1856, 0.4514, 0.88], ["O", 0.4494, 0.3303, 0.7764], ["In", 0.2955, 0.784, 0.9356], ["O", 0.6618, 0.5471, 0.8041], ["Be", 0.5065, 0.0334, 0.9179], ["Be", 0.5583, 0.2763, 0.7762], ["Be", 0.3312, 0.655, 0.6902], ["Be", 0.2469, 0.2859, 0.6817], ["Be", 0.7936, 0.6549, 0.6847], ["O", 0.2749, 0.8627, 0.7539], ["In", 0.3364, 0.2869, 0.8787], ["Be", 0.6284, 0.4537, 0.7289], ["O", 0.5858, 0.1908, 0.9231], ["O", 0.6919, 0.4064, 0.7585], ["O", 0.6307, 0.5849, 0.7468], ["Be", 0.4028, 0.8877, 0.731], ["O", 0.0497, 0.3367, 0.8964], ["O", 0.2961, 0.6305, 0.9637], ["O", 0.5695, 0.7513, 0.7912], ["Be", 0.0031, 0.5373, 0.9246], ["Be", 0.5635, 0.4963, 0.8325], ["O", 0.6814, 0.3503, 0.9619], ["Be", 0.1951, 0.4351, 0.7739], ["O", 0.234, 0.8056, 0.8555], ["Be", 0.3083, 0.4964, 0.7226], ["Be", 0.1726, 0.5451, 0.8211], ["O", 0.8412, 0.1878, 0.6629], ["O", 0.4504, 0.62, 0.7027]]}, "definitions": "The barrier for holes is the channel's valence edge less the insulator's, and that for electrons is the insulator's conduction edge less the channel's. By our own rule, the glass's valence edge passes over one filled level for every 20 anions, which in oxides usually puts it 0.2 to 0.7 eV under the highest, and with nitrogen can put it further. Its conduction edge passes over up to as many empty levels that are spread over fewer than ten atoms.", "run_times": ["r²SCAN and HSE06 on the channel's crystal (4 atoms): 11 s on 16 vCPUs (Intel Xeon).", "melt, quench and vibrations of the glass with PET-MAD, 6 runs (147 atoms): 3,215 to 3,919 s each on 4 vCPUs (AMD EPYC).", "r²SCAN relaxation of the glass in the DFT code, 6 runs (147 atoms): 202 to 343 s each on 16 vCPUs (Intel Xeon).", "levels of the glass in the DFT code, once with HSE06 and twice with dielectric-dependent PBE0, 6 runs (147 atoms): 255 to 648 s each on 16 vCPUs (Intel Xeon).", "melt and quench of the insulator on the channel with PET-MAD, 10 runs (324 atoms): 905 to 3,066 s each on 16 vCPUs (AMD EPYC, Intel Xeon).", "r²SCAN relaxation of the stack in the DFT code, 10 runs (414 atoms): 380 to 830 s each on 16 vCPUs (Intel Xeon)."]}